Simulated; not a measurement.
{"formula": "Ca6Sn2NH", "space_group": "Fm-3m", "property": "lattice thermal conductivity", "of": {"temperature_K": 300}, "method": {"name": "the phonons' Boltzmann equation with three-phonon, four-phonon and isotope scattering, and wave-like tunnelling between branches, on forces from r²SCAN", "program": "The DFT code, phono3py 4.13 and FourPhonon 1.3, with our own scripts for the force constants", "known_error": "In our test of r²SCAN near 300 K on 44 crystals that are bonded in three dimensions, it lay typically 13% above single crystals' measured values and 50% above polycrystals', and one in ten was off by a factor of 2. None of those was a metal or a magnet, or held hydrogen."}, "notes": ["The crystal is taken as perfectly ordered, and any mixing of its elements on one kind of site, as in a solid solution, would usually lower the conductivity, and greatly if their masses differ widely.", "The conductivity is a mean over directions, for the perfect lattice as it is at 0 K, whether or not that survives to this temperature.", "The force constants were fitted to the forces in 52 randomly displaced supercells, with Born charges found by perturbation theory with r²SCAN.", "The strongest bonds set the cubic forces' share, which says little of a loosely held atom.", "The carriers' medians are weighted by the heat that each mode carries, and that of the free path needn't be the product of the other two. These medians follow whichever modes still carry the heat, so more scattering can raise them.", "Branches are counted from the lowest at each wavevector.", "The phonons' mesh has 729 wavevectors, and a listed mode's share of the heat is that of all its equivalent wavevectors together. The modes nearest Γ also stand for the longer waves that the mesh misses, so their shares, and those of the lowest frequencies, depend on the mesh.", "Tunnelling between branches is in the conductivity, and is left out of the shares of the heat and of the medians.", "Hydrogen's zero-point motion is large, and its effect on the force constants is left out. In our test, r²SCAN gave LiH 1.5 times its measured conductivity, and NaH 3 times a pressed pellet's.", "Wavevectors q are in the reciprocal axes of the conventional cell.", "The values leave out spin–orbit coupling."], "structure": {"cell": {"a": 9.816}, "sites": [["Ca", "24e", 0.2402, 0, 0], ["Sn", "8c", 0.25, 0.25, 0.25], ["N", "4a", 0, 0, 0], ["H", "4b", 0.5, 0.5, 0.5]], "relaxed_in": "r²SCAN", "starting_structure": "a calculated one from the Alexandria database"}, "values": {"conductivity_W_per_m_K": 3.8, "isotopically_pure_conductivity_W_per_m_K": 3.9, "conductivity_in_100_nm_grains_W_per_m_K": 2.9, "frequency_below_which_heat_is_carried_in_100_nm_grains_cm-1": {"50%": 68, "90%": 181}, "percent_of_heat_by_the_lowest_three_branches_in_100_nm_grains": 52, "lattice_thermal_diffusivity_mm2_per_s": 2.5, "isochoric_heat_capacity_MJ_per_m3_K": 1.53, "heat_carriers": {"median_free_path_nm": 29, "median_speed_km_per_s": 2.6, "median_lifetime_ps": 11, "percent_of_heat_capacity_that_carries_half_the_heat": 1.7}, "frequency_below_which_heat_is_carried_cm-1": {"50%": 61, "90%": 144}, "percent_of_heat_by_frequency_cm-1": {"0 to 25": 6, "25 to 50": 27, "50 to 75": 33, "75 to 100": 13, "100 to 125": 8, "125 to 150": 4, "150 to 175": 1, "175 to 200": 2, "200 to 225": 3, "over 225": 2}, "percent_of_heat_by_branch": {"1": 22, "2": 22, "3": 17, "4": 10, "5": 3, "6": 5, "7 to 30": 22}, "modes_that_carry_the_most_heat": [{"branch": 3, "at": "q = (1/9, 1/9, 1/9)", "equivalent_wavevectors": 8, "frequency_cm-1": 35, "speed_km_per_s": 5.1, "lifetime_ps": 23, "percent_of_heat": 5.8}, {"branch": 4, "at": "q = (1/3, 1/9, 1/9)", "equivalent_wavevectors": 24, "frequency_cm-1": 62, "speed_km_per_s": 4.0, "lifetime_ps": 16, "percent_of_heat": 5.3}, {"branch": 3, "at": "q = (2/9, 0, 0)", "equivalent_wavevectors": 6, "frequency_cm-1": 38, "speed_km_per_s": 4.8, "lifetime_ps": 30, "percent_of_heat": 4.8}, {"branch": 1, "at": "q = (1/9, 1/9, 1/9)", "equivalent_wavevectors": 8, "frequency_cm-1": 21, "speed_km_per_s": 3.2, "lifetime_ps": 33, "percent_of_heat": 3.2}, {"branch": 2, "at": "q = (1/9, 1/9, 1/9)", "equivalent_wavevectors": 8, "frequency_cm-1": 21, "speed_km_per_s": 3.2, "lifetime_ps": 33, "percent_of_heat": 3.2}, {"branch": 1, "at": "q = (1/3, 1/9, 1/9)", "equivalent_wavevectors": 24, "frequency_cm-1": 40, "speed_km_per_s": 3.0, "lifetime_ps": 16, "percent_of_heat": 2.9}, {"branch": 1, "at": "q = (2/9, 2/9, 0)", "equivalent_wavevectors": 12, "frequency_cm-1": 33, "speed_km_per_s": 2.9, "lifetime_ps": 25, "percent_of_heat": 2.3}, {"branch": 2, "at": "q = (1/3, 1/9, 1/9)", "equivalent_wavevectors": 24, "frequency_cm-1": 41, "speed_km_per_s": 2.9, "lifetime_ps": 13, "percent_of_heat": 2.2}], "heat_capacity_weighted_anharmonic_linewidth_percent_of_frequency": 2.1, "cubic_forces_at_classical_thermal_displacements_percent_of_harmonic": 16, "four_phonon_percent_of_heat_carrying_phonons_scattering": 14, "tunnelling_percent_of_conductivity": 6}, "ground_state": {"method": "r²SCAN", "program": "dft", "energy_above_hull_meV_per_atom": 0, "magnetic_order": "none"}, "notes_on_the_results": {"notes": ["The conductivity would be 21% higher without four-phonon scattering, and unchanged in the relaxation-time approximation.", "Our own correction for the longest sound waves, which phono3py's mesh samples poorly, gives 10% of the conductivity.", "The grains' walls are taken to scatter every phonon. The conductivity in grains includes 0.22 W/(m K) of tunnelling, which was calculated again with the walls' scattering added to the modes' widths.", "Tunnelling isn't calculated again for the mean values without four-phonon scattering and with one isotope of each element, but is held at 0.22 W/(m K).", "By the fitted force constants, the lowest optical mode at Γ is 46 cm⁻¹, with 100% of its kinetic energy on Ca; and the lowest mode of the waves that double the cell, at X, is 53 cm⁻¹, moving the atoms mostly across the wavevector, with 100% of its kinetic energy on Ca. A mode can be low because its atoms are heavy, so these shares needn't show which atom is held most loosely.", "A separate calculation of its harmonic spectrum, by frozen waves, found no imaginary mode at its own wavevectors.", "The remaining notes are on the crystal's structure and ground state.", "At its size, the gap in r²SCAN is typically 20 to 40% too narrow, by our tests, and can be under half the real one."]}, "run_times": {"this_property": ["Drawing of randomly displaced supercells: 1 s on 4 vCPUs (AMD EPYC).", "r²SCAN single point, 48 runs: from 10 s (50 atoms, 9 k-points) to 32 s (50 atoms, 12 k-points) on 16 vCPUs, summing to 17 min.", "r²SCAN single point, 8 runs (30 atoms): from 20 s to 27 s (both of those: 12 k-points) on 4 vCPUs (Intel Xeon), summing to 3.1 min.", "r²SCAN DFPT permittivity and Born charges with their ground state (10 atoms, 6×6×6 k-mesh, 12×12×12 k-mesh for the density and further k-points of its own for the field's response): 97 s on 16 vCPUs (Intel Xeon).", "phono3py and FourPhonon, phonon Boltzmann transport with three-phonon scattering and randomly sampled four-phonon processes, after a fit of force constants to given forces (10 atoms, 729 three-phonon q-points): 53 s on 16 vCPUs (AMD EPYC).", "Together these used 5.4 vCPU-hours."]}}